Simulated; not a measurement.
{"formula": "CuZrF6", "space_group": "C2/m", "property": "band gap and magnetic moments under pressure", "method": {"name": "r²SCAN, from cells of slightly less and more volume with the shape and atoms relaxed, at 0 K", "program": "dft", "known_error": "In our tests of r²SCAN on nine mostly stiff crystals without moments, the gap's dE/d ln V was on average 1.0 eV from the measured one and its dE/dP 7 meV per GPa, though a soft crystal's error per GPa can be many times that, and those tests say nothing of a magnet's slopes."}, "notes": ["The remaining notes are on the crystal's structure and ground state.", "r²SCAN can choose the wrong magnetic order, or give one to a crystal that really has none."], "caution": "Some of these results are doubtful; see the notes after them.", "values": {"gap_slope_with_pressure_meV_per_GPa": null, "gap_slope_with_log_volume_eV": null, "least_direct_gap_slope_with_log_volume_eV": null, "log_moment_slope_with_log_volume": null, "hydrostatic_bulk_modulus_GPa": null}, "structure": {"cell": {"a": 7.774, "b": 7.913, "c": 5.615, "beta": 132.8}, "sites": [["Cu", "2a", 0, 0, 0], ["Zr", "2b", 0, 0.5, 0], ["F", "4g", 0, 0.2441, 0], ["F", "4i", 0.2012, 0, 0.9163], ["F", "4i", 0.3082, 0, 0.5251]], "relaxed_in": "r²SCAN", "starting_structure": "a calculated one from the Materials Project"}, "ground_state": {"method": "r²SCAN", "program": "dft", "energy_above_hull_meV_per_atom": 49, "band_gap_eV": 1.2, "magnetic_order": "antiferromagnetic"}, "notes_on_the_results": {"notes": ["Under pressure the cell has a strain that costs next to nothing, so no slope is given.", "Its elastic constants didn't settle whether the structure is mechanically stable, and these results are for it with its symmetry kept.", "The remaining notes are on the crystal's structure and ground state.", "Started from a learned potential's guess instead, DFT relaxes the crystal into another form, with space group P-1 and 14.32 Å³ per atom, which is 5 meV per atom lower.", "Without a U, the gap in r²SCAN of a compound with moments on an open d shell can be several times too narrow."]}, "run_times": {"this_property": ["r²SCAN relaxation in a fixed cell, 7 runs (16 atoms, 168 k-points, spin-polarised): from 35 s (2 steps) to 2.1 min (9 steps) on 16 vCPUs (AMD EPYC), summing to 11 min."]}}